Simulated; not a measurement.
{"formula": "YAgAu3", "space_group": "P2_1/m", "property": "relaxed structure and formation energy", "method": {"name": "r²SCAN", "program": "dft", "known_error": "On alloys and other crystals with few anions or none in our tests, it missed measured formation enthalpies by 0.05 eV per atom and volumes by 1.5% on average. Its competing phases and elements may have used any of our builds. Put on one zero, their energies agreed within 0.13 meV per atom in nine of ten, but about one magnetic run in fifty ended in another state."}, "notes": ["A learned potential took the relaxation's first steps, and DFT finished it. No distortion of lower symmetry was looked for, except any that an order of spins or orbitals brings, so the crystal may be unstable against one.", "The values with spin–orbit coupling rest on a further run, with no atom moved. All the others leave it out.", "The hull is built from a list of measured and predicted phases of these elements, in the same method. Most of those were relaxed by a learned potential and then loosely by DFT, which in a few left the potential's cell as it was.", "In our tests the cohesive energies of 22 transition metals missed by 0.4 eV per atom on average, and a compound carries its elements' errors in proportion.", "The states at the Fermi level are averaged over about 0.1 eV.", "A label such as Au1 counts that element's sites, in the structure's order.", "The formation energy is relative to hcp Y (ferromagnetic in r²SCAN, unlike the real metal; the moments lower that metal by about 40 meV per Y atom), fcc Ag and fcc Au.", "Our list of phases has no other structure of this formula, so none was compared."], "structure": {"cell": {"a": 5.181, "b": 5.023, "c": 7.855, "beta": 108.43}, "sites": [["Y", "2e", 0.0768, 0.25, 0.3015], ["Ag", "2e", 0.302, 0.25, 0.7171], ["Au", "2e", 0.4769, 0.25, 0.099], ["Au", "2e", 0.6802, 0.25, 0.501], ["Au", "2e", 0.8822, 0.25, 0.8986]], "relaxed_in": "r²SCAN", "before_relaxation": {"source": "a calculated one from the Alexandria database", "space_group": "P2_1/m", "cell": {"a": 5.212, "b": 5.057, "c": 7.962, "beta": 108.67}, "sites": [["Y", "2e", 0.0761, 0.25, 0.3006], ["Ag", "2e", 0.2988, 0.25, 0.7145], ["Au", "2e", 0.4737, 0.25, 0.0976], ["Au", "2e", 0.681, 0.25, 0.5003], ["Au", "2e", 0.8809, 0.25, 0.8988]]}}, "values": {"formation_energy_eV_per_atom": -0.552, "energy_above_hull_meV_per_atom": 55, "cohesive_energy_eV_per_atom": 4.0, "band_gap_eV": 0.0, "states_at_fermi_level_per_eV_per_atom": 0.31, "unenhanced_sommerfeld_coefficient_mJ_per_K2_per_mol_of_atoms": 0.74, "density_g_per_cm3": 13.49, "volume_Å3_per_atom": 19.39, "magnetic_order": "none", "formation_energy_with_spin_orbit_eV_per_atom": -0.553, "band_gap_with_spin_orbit_eV": 0.0, "states_at_fermi_level_with_spin_orbit_per_eV_per_atom": 0.32, "dimensions_of_bonding": 3, "is_polar": false, "nearest_neighbours_Å": {"Ag–Au": 2.85, "Y–Au": 2.95}, "neighbours": {"Y": "9 Au at 2.95 to 3.02 Å and 3 Ag (1 at 3.10 and 2 at 3.16 Å) [anticuboctahedron]", "Ag": "9 Au at 2.85 to 3.13 Å and 3 Y (1 at 3.10 and 2 at 3.16 Å) [anticuboctahedron]", "Au1": "3 Ag (1 at 2.85 and 2 at 2.94 Å), 7 Au (1 at 2.98, 4 at 3.00 and 2 at 3.13 Å) and 2 Y at 2.99 and 3.01 Å [anticuboctahedron]", "Au2": "4 Y (1 at 2.95, 2 at 3.01 and 1 at 3.02 Å), 4 Au (1 at 2.96, 1 at 3.00 and 2 at 3.13 Å) and 4 Ag (1 at 2.97, 2 at 3.06 and 1 at 3.13 Å) [anticuboctahedron]", "Au3": "2 Ag at 2.89 and 2.95 Å, 7 Au at 2.96 to 3.13 Å and 3 Y (1 at 3.00 and 2 at 3.01 Å) [anticuboctahedron]"}, "lowest_mixture_of_other_formulas": [{"formula": "YAu3", "space_group": "Pmmn", "share_of_atoms": 0.8, "formation_energy_eV_per_atom": -0.759, "structure_is_from": "the Materials Project"}, {"formula": "Ag", "share_of_atoms": 0.2}], "energy_above_that_mixture_meV_per_atom": 55}, "notes_on_the_results": {"notes": ["No lower state came from starting with parallel or opposed spins."]}, "run_times": {"relaxation_and_ground_state": ["The learned potential PET-MAD, first guess at the structure, which DFT may not use (10 atoms): 9 s on 4 vCPUs (AMD EPYC).", "r²SCAN single point, 6 runs (10 atoms): from 10 s (192 k-points, light settings) to 12 s (210 k-points, light settings) on 4 vCPUs (AMD EPYC), summing to 69 s.", "r²SCAN single point, 9 runs: from 8 s (10 atoms, 180 k-points, spin-polarised, light settings) to 42 s (20 atoms, 105 k-points, spin-polarised, light settings) on 16 vCPUs, summing to 2.8 min.", "r²SCAN relaxation, 2 runs (10 atoms): 13 s (192 k-points, 5 steps) and 21 s (490 k-points, 4 steps) on 16 vCPUs (AMD EPYC).", "r²SCAN single point with band energies (10 atoms, 240 k-points, bands at 332 k-points): 16 s on 16 vCPUs (AMD EPYC).", "r²SCAN single point with density of states (10 atoms, 90 k-points, 720-point k-mesh for the density of states): 12 s on 16 vCPUs (AMD EPYC).", "r²SCAN+SOC single point with density of states (10 atoms, 90 k-points, 720-point k-mesh for the density of states): 50 s on 16 vCPUs (AMD EPYC).", "Together these used 79 vCPU-minutes."]}}